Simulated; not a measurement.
{"formula": "CaCu3V4O12", "space_group": "R-3", "property": "magnetic ground state among collinear orders", "method": {"name": "r²SCAN+U (U = 1 eV on V)", "program": "dft", "known_error": "On oxides and halides with a U in our tests, it told rightly whether a magnet has a net moment or is an antiferromagnet in 158 of 184, missed measured ordered moments by 0.3 μB on average, and gave an order to 10 of 11 that really have none. Its competing phases and elements may have used one too. Put on one zero, their energies agreed within 0.13 meV per atom in nine of ten, but about one magnetic run in fifty ended in another state."}, "notes": ["The moments are spins alone, and a site's is that within a sphere whose radius is about 0.4 of its atom's shortest bond.", "A label such as V2 counts that element's sites, in the structure's order.", "The polarisation is averaged over about 0.1 eV.", "The measured crystal that matches it was made under high pressure, and may be only metastable at normal pressure.", "r²SCAN binds monovalent Cu in oxides too weakly against divalent Cu and the metal, by about 0.1 eV for each Cu atom in our test against measurement. So it makes Cu₂O unstable against CuO and Cu, though the real one is stable.", "With a U, an order of the d orbitals can distort a crystal far more than it really does."], "caution": "Some of these results are doubtful; see the notes after them.", "structure": {"cell": {"a": 10.324, "c": 6.3}, "sites": [["Ca", "3a", 0, 0, 0], ["Cu", "9e", 0.5, 0, 0], ["V", "3b", 0, 0, 0.5], ["V", "9d", 0.5, 0, 0.5], ["O", "18f", 0.0183, 0.1593, 0.6789], ["O", "18f", 0.0443, 0.2645, 0.074]], "relaxed_in": "r²SCAN+U (U = 1 eV on V)", "starting_structure": "a measured one from the Crystallography Open Database"}, "values": {"magnetic_order": "ferrimagnetic", "kind_of_order_is_decided_in_this_method": true, "net_moment_μB_per_formula_unit": 1.0, "magnetisation_T": 0.06, "site_moments_μB": {"Cu": -0.58, "V2": 0.77, "V1": 0.72, "O2": -0.1, "O1": -0.09}, "spin_polarisation_at_fermi_level_percent": 100, "whole_band_gap_of_the_insulating_spin_eV": 1.27, "list_of_orders": [{"order": "the ground state's order (spins opposed in all of the Cu–V2 pairs at 3.16 Å, none of the V2–V2 pairs at 3.65 Å and none of the V1–V2 pairs at 3.65 Å)", "energy_meV_per_magnetic_atom": 0}, {"order": "spins opposed in 5/9 of the Cu–V2 pairs at 3.16 Å, 2/3 of the V2–V2 pairs at 3.65 Å and 1/3 of the V1–V2 pairs at 3.65 Å", "energy_meV_per_magnetic_atom": 9.6}, {"order": "spins opposed in 2/3 of the Cu–V2 pairs at 3.16 Å, none of the V2–V2 pairs at 3.65 Å and none of the V1–V2 pairs at 3.65 Å", "energy_meV_per_magnetic_atom": 14.9}, {"order": "spins opposed in half of the Cu–V2 pairs at 3.16 Å, all of the V2–V2 pairs at 3.65 Å and all of the V1–V2 pairs at 3.65 Å", "energy_meV_per_magnetic_atom": 41}]}, "measured": ["Measurements find no magnetic order (quoted by Tanaka et al., arXiv:0811.4344, 2008)."], "ground_state": {"method": "r²SCAN+U", "program": "dft", "energy_above_hull_meV_per_atom": 14}, "notes_on_the_results": {"notes": ["By their coarse meshes of k-points, the list's energies can be several meV off.", "The crystal's relaxation began in space group Im-3 with 20 atoms in the primitive cell, and didn't keep that symmetry.", "Spins are opposed in all of the Cu–V2 pairs at 3.16 Å and in all of the Cu–V1 pairs at 3.16 Å. The pairs that O bridges at over 140° are V–O–V at 3.65 Å (141 to 143°), all parallel.", "This is the lowest state found from 27 collinear starts. The list's distances and energies, per Cu or V atom, are from rougher runs with fewer k-points, on the structure relaxed from parallel spins. Some spins of a parallel start turned over by themselves, so there is no relaxed parallel state to compare with. The list leaves out further states, from +19.3 up.", "The electrons with a U may settle in several states, and this is the lowest that a search found in this cell. The orbitals with a U have less symmetry than the starting structure, and the atoms were free to follow. A run that starts from free atoms' orbitals, with high parallel spins, ends instead in another metallic state. Before DFT's relaxation, which may have begun from a structure that a learned potential had relaxed, that lies 8 meV per atom above the lowest state that a search of the orbitals finds.", "It is a half-metal, with its gap in the minority spin.", "The crystal comes out as a metal with its U, which suits insulators: a U favours moments, and an order of charges or orbitals that would open a gap can be missed."]}}